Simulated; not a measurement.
{"material": "amorphous SiO₂/largely crystalline HfO₂ with an oxide layer of 75% Al and 25% Sc", "family": "dipole layers between amorphous silica and largely crystalline hafnia", "design": {"dopant": "Sc", "codopant": "Al", "share": 75}, "added_cations_1e14_per_cm2": {"Al": 5.44, "Sc": 1.81}, "method": "Learned potentials made this structure. NEP89 quenched the two films, and PET-MAD relaxed them, and then, with every mass set to 25 u, melted the middle of the stack at 5000 K, held it at 3200 K for 4.5 ps, cooled it to 1400 K in 9 ps and then to 100 K, and relaxed it. r²SCAN at 500 eV (PAW, Γ point, dipole correction) then relaxed it for up to 12 steps, towards 0.12 eV/Å. Atoms tagged 0 stayed where the potentials put them, and those tagged 2 moved as one body. The undoped stacks' and crystalline oxides' values were calculated beforehand in the DFT code, with the same PAW files. A threshold shift is the vacuum step of a blank, which is the same stack with a layer of HfO₂, less this stack's.", "check_against_measurements": "This method missed its check: for six elements, differences between mean shifts were 0.32 V off, where 0.25 was allowed and predicting no change gives 0.44. That supports a large change's direction, and not its size. The other quantities are unchecked. Measured with Al alone, in other stacks: +40 mV for each 10¹⁴/cm² (Suarez-Segovia et al., IEEE Electron Device Letters), and +0.12 V for 0.56 nm of its oxide (Zheng et al., IEEE Transactions on Electron Devices, 2022). Measured with Sc alone, in other stacks: −0.05 V for a whole film of its oxide, with fixed charge taken out (Adachi et al., ECS Transactions 11(4), 157, 2007).", "limits": "There is no silicon channel, gate metal or fixed charge, and the layer was put at the interface by hand. The potentials have no explicit long-range electrostatics. PET-MAD's energies favour large dipoles more than r²SCAN's do, so it probably exaggerates differences between layers. The slab's free faces can set its gap. The melt's height is fixed by an assumed volume for each oxide, which the added thickness mostly repeats.", "note": "This is one small glass. Its step scatters from glass to glass by 0.6 to 1.2 V, depending on the layer, so only the mean of many is a prediction. A state's shares are as the DFT code divides it among the atoms, and another division would give other shares.", "zero_of_the_shifts": "The blank only adds HfO₂ to HfO₂, which should shift nothing, yet its vacuum step lies 0.26 ± 0.05 V from that of the stack with no layer, for an unknown cause. So the zero of these shifts is unsure by about that much, and those from the blank were mostly more negative than the measured ones.", "threshold_shift_of_all_cells_V": {"mean": 0.098, "standard_error": 0.076, "cells": 128, "mean_from_the_stack_with_no_layer": 0.363}, "r2SCAN": {"vacuum_step_hafnia_less_silica_eV": -1.334, "slab_gap_eV": 4.289, "highest_filled_state_shares": {"O": 0.95, "Si": 0.0, "Hf": 0.05, "Sc": 0.0, "Al": 0.0}, "lowest_empty_state_shares": {"O": 0.22, "Si": 0.0, "Hf": 0.13, "Sc": 0.64, "Al": 0.01}, "threshold_shift_V": -0.521, "largest_force_left_eV_per_angstrom": 0.1, "dopants": {"Al": {"effective_coordination_number": 3.88, "oxygen_bond_angstrom": 1.767, "share_of_its_oxygens_on_Si": 0.45, "share_of_its_oxygens_on_Hf": 0.55}, "Sc": {"effective_coordination_number": 4.57, "oxygen_bond_angstrom": 2.053, "share_of_its_oxygens_on_Si": 0.36, "share_of_its_oxygens_on_Hf": 0.64}}, "Si_O_Si_bridges": 42, "oxygens_on_one_Si": 12, "O_O_bonds": 0}, "structure_from_the_learned_potentials": {"cell_angstrom": [10.5, 10.5, 28.0], "elements": "O O O O O O O O O O Si O O Si O Si O Si Si Si O O Si O Si Si O O O O O O O O O Si Si Si Si O O O O Si Si Si Si O O O O O O Si O Si Si Si O Si Si O O O Si O O O O O O O Hf O O Hf O O O Hf Hf O Hf O Hf Hf Hf Hf O Hf O O Hf O O O Hf Hf Hf O O O O O O O O O O O O Hf Hf O Hf Hf O O O Hf O O Hf O O O O O Hf O O O O O O Hf O O Hf O O O O Hf O Sc Al O Al O Sc Al O Al O Al O O O O O O O Al", "tags": "00000010100110011001011100111000000101111111001101010010101110101011111111121122221111221121212211222221111222121122121111112121212212212211222211111111111111111111", "positions_angstrom": [[5.554, 1.892, 5.981], [6.562, 4.452, 5.473], [10.26, 9.547, 7.419], [0.335, 1.472, 8.538], [4.855, 10.169, 7.346], [3.696, 0.195, 5.005], [9.475, 4.774, 11.598], [0.95, 10.071, 5.092], [1.1, 8.646, 12.469], [6.982, 8.707, 7.447], [5.445, 3.518, 6.276], [8.885, 1.322, 14.312], [4.279, 0.662, 11.266], [2.313, 3.588, 5.909], [0.058, 5.784, 7.684], [3.606, 7.405, 9.545], [9.47, 6.645, 17.103], [0.138, 5.9, 6.07], [1.889, 1.726, 8.141], [4.21, 6.876, 14.936], [4.656, 7.613, 8.251], [2.313, 6.518, 9.02], [1.267, 3.627, 14.591], [8.197, 3.913, 9.321], [2.177, 0.62, 5.465], [10.296, 10.442, 8.747], [6.47, 5.913, 12.403], [1.638, 0.544, 11.663], [9.533, 2.294, 10.872], [8.821, 9.131, 5.388], [3.919, 3.954, 5.818], [5.776, 3.847, 7.866], [0.394, 7.495, 5.72], [2.238, 0.575, 7.074], [6.264, 9.827, 5.205], [4.784, 9.647, 10.98], [7.304, 8.705, 5.833], [2.852, 1.35, 11.003], [0.797, 5.839, 9.14], [10.086, 9.291, 17.343], [8.812, 0.219, 9.391], [6.16, 5.359, 9.897], [1.772, 5.236, 11.71], [2.89, 4.208, 12.247], [7.601, 5.665, 5.916], [6.919, 4.729, 8.67], [8.76, 0.87, 10.878], [4.309, 6.707, 10.813], [7.612, 5.646, 7.538], [3.448, 8.889, 10.278], [9.173, 5.46, 5.469], [9.608, 10.304, 11.89], [2.057, 3.175, 7.457], [10.387, 9.056, 5.876], [0.597, 9.572, 9.867], [5.102, 0.3, 5.862], [5.391, 5.621, 11.286], [5.566, 8.991, 8.212], [0.421, 4.264, 9.564], [0.66, 9.793, 11.49], [9.507, 3.8, 10.275], [7.103, 7.134, 5.379], [2.612, 4.093, 13.851], [1.957, 2.213, 5.043], [0.23, 5.804, 11.817], [1.336, 4.87, 5.559], [5.855, 9.475, 9.746], [0.19, 6.437, 13.333], [2.606, 2.77, 11.662], [0.147, 6.678, 10.41], [2.822, 1.552, 9.406], [7.376, 0.908, 11.666], [9.81, 0.114, 15.681], [9.945, 1.464, 17.246], [7.025, 1.768, 16.942], [1.275, 7.232, 21.462], [8.238, 9.789, 18.899], [8.268, 7.112, 19.307], [8.275, 5.866, 22.938], [10.025, 4.567, 22.567], [4.777, 1.983, 21.465], [4.777, 5.863, 22.934], [10.034, 0.243, 18.946], [8.164, 4.565, 19.072], [9.934, 5.793, 15.304], [6.565, 5.868, 18.877], [6.523, 9.816, 22.564], [6.528, 4.57, 22.565], [8.304, 1.771, 19.327], [6.602, 0.612, 18.702], [6.524, 8.343, 21.172], [8.988, 3.854, 15.988], [1.274, 1.981, 21.467], [7.044, 3.36, 14.227], [1.274, 8.672, 22.988], [8.273, 0.614, 22.942], [4.424, 4.394, 16.6], [9.882, 5.75, 18.91], [10.023, 9.817, 22.565], [3.026, 3.092, 21.181], [10.025, 3.093, 21.179], [8.272, 8.672, 22.984], [4.778, 3.423, 22.992], [3.013, 3.805, 17.817], [3.116, 9.029, 17.692], [4.961, 7.07, 19.263], [4.734, 1.176, 19.191], [4.772, 0.614, 22.937], [10.025, 8.343, 21.175], [3.025, 8.344, 21.175], [3.707, 6.487, 16.475], [8.274, 7.231, 21.46], [2.879, 0.266, 18.868], [6.014, 4.314, 17.719], [4.774, 7.231, 21.461], [3.026, 4.567, 22.567], [1.067, 6.906, 19.021], [1.276, 5.862, 22.936], [5.024, 8.284, 15.141], [8.444, 3.117, 17.746], [8.183, 5.9, 14.541], [2.501, 1.038, 17.073], [1.405, 2.854, 17.428], [1.191, 9.619, 19.156], [8.276, 3.424, 22.992], [6.653, 6.982, 17.188], [10.022, 5.814, 20.98], [5.177, 5.539, 14.784], [8.275, 1.98, 21.467], [1.03, 9.976, 15.12], [1.274, 3.421, 22.995], [3.018, 0.565, 20.981], [3.503, 0.101, 14.264], [3.025, 5.816, 20.981], [10.021, 0.565, 20.982], [1.296, 8.151, 17.503], [4.775, 8.671, 22.988], [6.522, 0.565, 20.981], [8.059, 8.405, 17.347], [1.311, 1.712, 19.26], [1.272, 0.612, 22.939], [6.527, 5.815, 20.978], [6.528, 3.094, 21.178], [3.024, 9.818, 22.566], [10.351, 3.788, 13.824], [4.854, 8.01, 17.455], [2.348, 0.633, 15.332], [1.113, 4.529, 15.935], [4.918, 9.728, 14.065], [3.062, 7.11, 13.863], [7.675, 10.416, 13.295], [6.188, 2.037, 15.285], [5.462, 9.232, 12.423], [8.808, 3.093, 14.389], [8.345, 9.292, 15.446], [1.419, 7.716, 13.892], [6.186, 0.466, 14.452], [4.667, 2.756, 15.614], [6.183, 9.528, 17.58], [10.413, 3.917, 18.293], [0.896, 7.397, 15.586], [1.38, 2.147, 15.228], [4.434, 4.461, 11.913], [6.722, 5.185, 13.952]]}, "structure_after_r2SCAN": {"cell_angstrom": [10.5, 10.5, 28.0], "elements": "O O O O O O O O O O Si O O Si O Si O Si Si Si O O Si O Si Si O O O O O O O O O Si Si Si Si O O O O Si Si Si Si O O O O O O Si O Si Si Si O Si Si O O O Si O O O O O O O Hf O O Hf O O O Hf Hf O Hf O Hf Hf Hf Hf O Hf O O Hf O O O Hf Hf Hf O O O O O O O O O O O O Hf Hf O Hf Hf O O O Hf O O Hf O O O O O Hf O O O O O O Hf O O Hf O O O O Hf O Sc Al O Al O Sc Al O Al O Al O O O O O O O Al", "tags": "00000010100110011001011100111000000101111111001101010010101110101011111111121122221111221121212211222221111222121122121111112121212212212211222211111111111111111111", "positions_angstrom": [[5.554, 1.892, 5.981], [6.562, 4.452, 5.473], [10.26, 9.547, 7.419], [0.335, 1.472, 8.538], [4.855, 10.169, 7.346], [3.696, 0.195, 5.005], [9.405, 4.804, 11.535], [0.95, 10.071, 5.092], [1.024, 8.638, 12.462], [6.982, 8.707, 7.447], [5.445, 3.518, 6.276], [8.806, 1.29, 14.262], [4.266, 0.674, 11.272], [2.313, 3.588, 5.909], [0.058, 5.784, 7.684], [3.589, 7.417, 9.526], [9.335, 6.635, 17.011], [0.138, 5.9, 6.07], [1.889, 1.726, 8.141], [4.114, 6.879, 14.865], [4.656, 7.613, 8.251], [2.303, 6.519, 9.012], [1.139, 3.574, 14.487], [8.182, 3.883, 9.288], [2.177, 0.62, 5.465], [10.296, 10.442, 8.747], [6.402, 5.925, 12.392], [1.637, 0.526, 11.668], [9.51, 2.301, 10.87], [8.821, 9.131, 5.388], [3.919, 3.954, 5.818], [5.776, 3.847, 7.866], [0.394, 7.495, 5.72], [2.238, 0.575, 7.074], [6.264, 9.827, 5.205], [4.759, 9.658, 10.955], [7.304, 8.705, 5.833], [2.834, 1.348, 10.995], [0.789, 5.839, 9.132], [9.978, 9.271, 17.261], [8.808, 0.223, 9.381], [6.155, 5.343, 9.901], [1.713, 5.249, 11.682], [2.822, 4.208, 12.212], [7.601, 5.665, 5.916], [6.919, 4.729, 8.67], [8.741, 0.873, 10.867], [4.293, 6.722, 10.79], [7.612, 5.646, 7.538], [3.427, 8.902, 10.255], [9.173, 5.46, 5.469], [9.594, 10.317, 11.872], [2.057, 3.175, 7.457], [10.387, 9.056, 5.876], [0.593, 9.57, 9.861], [5.102, 0.3, 5.862], [5.347, 5.617, 11.261], [5.566, 8.991, 8.212], [0.41, 4.262, 9.556], [0.634, 9.796, 11.479], [9.486, 3.795, 10.246], [7.103, 7.134, 5.379], [2.514, 4.058, 13.81], [1.957, 2.213, 5.043], [0.17, 5.814, 11.771], [1.336, 4.87, 5.559], [5.844, 9.486, 9.742], [0.098, 6.427, 13.288], [2.533, 2.781, 11.602], [0.115, 6.696, 10.373], [2.826, 1.526, 9.397], [7.352, 0.891, 11.645], [9.776, 0.08, 15.592], [9.842, 1.437, 17.151], [6.899, 1.801, 16.862], [1.14, 7.232, 21.362], [8.121, 9.789, 18.786], [8.14, 7.117, 19.213], [8.139, 5.866, 22.838], [9.89, 4.566, 22.467], [4.642, 1.982, 21.365], [4.642, 5.863, 22.834], [9.924, 0.221, 18.86], [8.02, 4.574, 18.914], [9.827, 5.773, 15.233], [6.416, 5.88, 18.778], [6.388, 9.815, 22.464], [6.392, 4.57, 22.465], [8.182, 1.764, 19.231], [6.485, 0.612, 18.59], [6.388, 8.343, 21.072], [8.892, 3.822, 15.89], [1.139, 1.981, 21.366], [6.94, 3.351, 14.167], [1.138, 8.672, 22.887], [8.137, 0.613, 22.842], [4.233, 4.402, 16.51], [9.744, 5.758, 18.812], [9.888, 9.817, 22.465], [2.89, 3.092, 21.081], [9.89, 3.093, 21.079], [8.136, 8.672, 22.884], [4.643, 3.423, 22.892], [2.841, 3.821, 17.75], [3.024, 9.064, 17.616], [4.84, 7.113, 19.172], [4.619, 1.162, 19.093], [4.636, 0.613, 22.837], [9.89, 8.342, 21.075], [2.89, 8.344, 21.075], [3.578, 6.519, 16.397], [8.139, 7.231, 21.36], [2.765, 0.281, 18.78], [5.754, 4.353, 17.681], [4.639, 7.231, 21.36], [2.891, 4.566, 22.467], [0.931, 6.914, 18.93], [1.14, 5.862, 22.835], [4.925, 8.285, 15.067], [8.368, 3.094, 17.657], [8.069, 5.906, 14.51], [2.406, 1.071, 16.99], [1.264, 2.851, 17.333], [1.086, 9.615, 19.068], [8.14, 3.424, 22.892], [6.539, 6.988, 17.095], [9.887, 5.814, 20.88], [5.065, 5.534, 14.73], [8.14, 1.98, 21.367], [1.019, 9.907, 15.121], [1.139, 3.42, 22.895], [2.882, 0.565, 20.88], [3.446, 0.126, 14.204], [2.89, 5.816, 20.881], [9.885, 0.564, 20.882], [1.209, 8.159, 17.43], [4.639, 8.671, 22.888], [6.387, 0.565, 20.881], [7.952, 8.402, 17.241], [1.17, 1.703, 19.167], [1.136, 0.612, 22.839], [6.391, 5.815, 20.877], [6.392, 3.094, 21.078], [2.888, 9.818, 22.465], [10.235, 3.751, 13.714], [4.746, 8.035, 17.364], [2.282, 0.637, 15.266], [0.984, 4.475, 15.833], [4.848, 9.738, 14.011], [2.97, 7.088, 13.787], [7.602, 10.369, 13.274], [6.065, 2.048, 15.214], [5.422, 9.222, 12.395], [8.704, 3.051, 14.3], [8.292, 9.279, 15.317], [1.333, 7.688, 13.863], [6.11, 0.469, 14.404], [4.541, 2.754, 15.555], [6.085, 9.547, 17.44], [10.293, 3.918, 18.218], [0.802, 7.354, 15.542], [1.231, 2.088, 15.115], [4.364, 4.47, 11.877], [6.62, 5.174, 13.928]]}, "run_times": ["melt and quench of 2 cells with the learned potential PET-MAD, 64 runs (164 atoms): 2,439 to 7,395 s each on 4 vCPUs (AMD EPYC, Intel Xeon).", "r²SCAN relaxation, 128 runs (164 atoms): 96 to 941 s each on 16 vCPUs (AMD EPYC, Intel Xeon).", "HSE06 single point, 4 runs (164 atoms): 360 to 808 s each on 16 vCPUs (AMD EPYC, Intel Xeon)."]}